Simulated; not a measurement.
{"formula": "In2HfBr5Cl", "space_group": "I4mm", "property": "relaxed structure and formation energy", "method": {"name": "r²SCAN+rVV10", "program": "dft", "known_error": "On layered crystals in our tests, it missed measured formation enthalpies by 0.08 eV per atom and volumes by 1.9% on average. Its competing phases and elements may have used any of our builds. Put on one zero, their energies agreed within 0.13 meV per atom in nine of ten, but about one magnetic run in fifty ended in another state."}, "notes": ["A learned potential took the relaxation's first steps, and DFT finished it. No distortion of lower symmetry was looked for, except any that an order of spins or orbitals brings, so the crystal may be unstable against one.", "The values with spin–orbit coupling rest on a further run, with no atom moved. All the others leave it out.", "The hull is built from a list of measured and predicted phases of these elements, in the same method. Most of those were relaxed by a learned potential and then loosely by DFT, which in a few left the potential's cell as it was.", "In our tests the cohesive energies of 22 transition metals missed by 0.4 eV per atom on average, and a compound carries its elements' errors in proportion.", "A label such as Br1 counts that element's sites, in the structure's order.", "The formation energy is relative to fcc In, hcp Hf, solid Br₂ and Cl₂ molecules.", "Our list of phases has no other structure of this formula, so none was compared.", "The gap of a halide in r²SCAN+rVV10 is typically 25 to 35% too narrow, by our tests."], "caution": "Some of these results are doubtful; see the notes after them.", "structure": {"cell": {"a": 7.375, "c": 10.243}, "sites": [["In", "4b", 0, 0.5, 0], ["Hf", "2a", 0, 0, 0.2161], ["Br", "2a", 0, 0, 0.9622], ["Br", "8c", 0.2499, 0.2499, 0.2092], ["Cl", "2a", 0, 0, 0.4517]], "relaxed_in": "r²SCAN+rVV10", "before_relaxation": {"source": "a calculated one from the Alexandria database", "space_group": "I4mm", "cell": {"a": 7.559, "c": 11.152}, "sites": [["In", "4b", 0, 0.5, 0], ["Hf", "2a", 0, 0, 0.1816], ["Br", "2a", 0, 0, 0.9463], ["Br", "8c", 0.2464, 0.2464, 0.176], ["Cl", "2a", 0, 0, 0.3984]]}}, "values": {"formation_energy_eV_per_atom": -1.308, "energy_above_hull_meV_per_atom": 12, "cohesive_energy_eV_per_atom": 3.61, "band_gap_eV": 2.96, "gap_is_direct": false, "least_direct_gap_eV": 3.15, "density_g_per_cm3": 5.03, "volume_Å3_per_atom": 30.95, "magnetic_order": "none", "formation_energy_with_spin_orbit_eV_per_atom": -1.301, "band_gap_with_spin_orbit_eV": 2.9, "least_direct_gap_with_spin_orbit_eV": 3.11, "dimensions_of_bonding": 2, "is_polar": true, "nearest_neighbours_Å": {"Hf–Cl": 2.41, "Hf–Br": 2.6, "In–Br": 3.38}, "neighbours": {"In": "10 Br (4 at 3.38, 2 at 3.71 and 4 at 3.96 Å)", "Hf": "1 Cl at 2.41 Å and 5 Br (1 at 2.60 and 4 at 2.61 Å) [HfClBr₅ octahedron]", "Br1": "1 Hf at 2.60 Å and 4 In at 3.71 Å", "Br2": "1 Hf at 2.61 Å and 4 In (2 at 3.38 and 2 at 3.96 Å)", "Cl": "1 Hf at 2.41 Å"}, "shortest_distances_of_other_pairs_Å": {"In–Cl": 3.72}, "lowest_mixture_of_other_formulas": [{"formula": "In2HfBr6", "space_group": "P2_1/c", "share_of_atoms": 0.833, "formation_energy_eV_per_atom": -1.242, "structure_is_from": "OQMD"}, {"formula": "In2HfCl6", "space_group": "P2_1/c", "share_of_atoms": 0.167, "formation_energy_eV_per_atom": -1.709, "structure_is_from": "OQMD"}], "energy_above_that_mixture_meV_per_atom": 12}, "notes_on_the_results": {"notes": ["The crystal's relaxation moved far from the starting structure.", "Through its 10 Br, In shares faces with 6 In and 2 Hf, edges with 2 Hf, and corners with 10 In. Through its 5 Br and 1 Cl, Hf shares faces with 4 In, and edges with 4 In.", "The strongest bonds, judged by their lengths, form layers, and the shortest contact between those is Br–Br at 3.68 Å.", "No moments survive from a start with parallel spins.", "The band gap is indirect, from the zone-boundary point k = (0, 0, 1) to Γ. The least direct gap lies at the zone-boundary point k = (0, 0, 1). Here k is in the reciprocal axes of the conventional cell."]}, "run_times": {"relaxation_and_ground_state": ["The learned potential PET-MAD, first guess at the structure, which DFT may not use (9 atoms): 11 s on 4 vCPUs (AMD EPYC).", "r²SCAN+rVV10 single point, 2 runs (9 atoms, 3×3×3 k-mesh): 7 s and 14 s (spin-polarised) on 4 vCPUs (Intel Xeon).", "r²SCAN+rVV10 relaxation (9 atoms, 3×3×3 k-mesh, 7 steps): 22 s on 4 vCPUs (Intel Xeon).", "r²SCAN+rVV10 relaxation (9 atoms, 5×5×5 k-mesh, 2 steps): 4 s on 16 vCPUs (AMD EPYC).", "r²SCAN+rVV10 single point with band energies, 2 runs (9 atoms, 45 k-points): 10 s (bands at 6 k-points) and 20 s (bands at 38 k-points) on 4 vCPUs (Intel Xeon).", "r²SCAN+rVV10+SOC single point with band energies (9 atoms, 3×3×3 k-mesh, bands at 9 k-points): 15 s on 16 vCPUs (Intel Xeon).", "Together these used 11 vCPU-minutes."]}}